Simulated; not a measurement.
{"formula": "Ba2MnGaSe5", "space_group": "Cmc2_1", "property": "phonon spectrum", "method": {"name": "harmonic phonons by finite displacements in r²SCAN+rVV10", "program": "Our DFT code for the forces and phonopy 4.13 for the interpolation, with our own scripts for the force constants and sums", "known_error": "In our tests of r²SCAN, 11 of 136 crystals with a measured structure had an imaginary mode, and in 7 crystals whose lowest mode was at 20i to 73i cm⁻¹, VASP's lay within 9 cm⁻¹ of it."}, "notes": ["The force constants are from frozen waves at 6 distinct wavevectors, on a superlattice that is at least 8 Å across.", "The electrons are smeared by 0.15 eV, which weakens any anomaly that comes from the Fermi surface.", "The zone's boundary is listed only where a wave doubles the cell.", "The k-points can move a metal's low modes far: in our tests a denser mesh raised one by half in one metal, and made a large imaginary one real in another.", "The dispersion's lines are in the reciprocal axes of the conventional cell, and run from Γ up to the wave that doubles the primitive cell. A point with * is interpolated, which is least sure for the lowest branches, and can make a real mode imaginary. On a superlattice under 10 Å across, a low mode with * can be off by half or more, as one was in our test of HfVGe.", "A negative frequency is an imaginary one.", "Wavevectors q are in the reciprocal axes of the conventional cell. After ≡ comes the shortest equivalent one.", "The remaining notes are on the crystal's structure and ground state.", "Without a U, r²SCAN+rVV10 can turn an insulating sulfide or selenide with moments into a metal, as r²SCAN did GaV₄S₈ in our tests, though most such metals had no gap in HSE06 either.", "r²SCAN+rVV10 can give a metal moments that are too large, or that the real one lacks, and can choose the wrong order."], "caution": "Some of these results are doubtful; see the notes after them.", "values": {"has_imaginary_modes": true, "most_imaginary_frequency_cm-1": -72, "most_imaginary_at": "Γ", "highest_frequency_cm-1": 284, "optical_frequencies_at_gamma_cm-1": [-72, -54, 34, 39, 45, 50, 54, 61, 64, 65, 67, 68, 74, 78, 79, 83, 84, 87, 90, 93, 96, 100, 102, 114, 117, 122, 122, 124, 128, 128, 130, 134, 145, 148, 148, 148, 151, 151, 152, 170, 177, 190, 190, 190, 191, 218, 219, 242, 243, 277, 284], "frequencies_at_zone_boundary_cm-1": {"q = (1, 0, 0) ≡ (0, 1, 0)": [-71, -53, 18, 31, 35, 36, 37, 42, 52, 58, 59, 61, 61, 70, 71, 73, 73, 82, 82, 85, 87, 90, 94, 96, 98, 100, 110, 112, 115, 118, 120, 126, 126, 133, 133, 134, 148, 148, 148, 149, 151, 154, 171, 176, 190, 191, 191, 195, 223, 223, 244, 252, 277, 284], "q = (0, 0, 1/2)": [-65, -65, 21, 21, 37, 37, 39, 39, 49, 49, 56, 56, 63, 63, 76, 76, 77, 77, 83, 83, 88, 88, 96, 96, 99, 99, 119, 119, 120, 120, 128, 128, 131, 131, 133, 133, 148, 148, 150, 150, 152, 152, 175, 175, 190, 190, 191, 191, 219, 219, 242, 242, 281, 281], "q = (1, 0, 1/2) ≡ (0, 1, 1/2)": [-64, -64, 26, 26, 42, 42, 44, 44, 54, 54, 57, 57, 64, 64, 73, 73, 77, 77, 81, 81, 92, 92, 95, 95, 97, 97, 112, 112, 115, 115, 122, 122, 130, 130, 133, 133, 148, 148, 149, 149, 154, 154, 173, 173, 191, 191, 192, 192, 223, 223, 247, 247, 281, 281], "q = (1/2, 1/2, 0)": [31, 31, 48, 50, 54, 57, 60, 63, 64, 69, 72, 75, 76, 78, 79, 80, 84, 89, 91, 93, 94, 96, 105, 107, 108, 113, 120, 122, 128, 128, 130, 134, 137, 137, 140, 145, 147, 147, 148, 149, 156, 156, 174, 175, 191, 191, 194, 195, 226, 228, 230, 230, 266, 267], "q = (1/2, 1/2, 1/2)": [31, 31, 47, 47, 56, 56, 62, 62, 69, 69, 72, 72, 76, 76, 79, 79, 86, 86, 92, 92, 96, 96, 106, 106, 112, 112, 120, 120, 128, 128, 132, 132, 137, 137, 143, 143, 146, 146, 148, 148, 156, 156, 175, 175, 191, 191, 194, 194, 227, 227, 230, 230, 266, 266]}, "dispersion_cm-1": {"(ζ, 0, 0)": {"ζ = 0": [-72, -54, 0, 0, 0, 34, 39, 45, 50, 54, 61, 64, 65, 67, 68, 74, 78, 79, 83, 84, 87, 90, 93, 96, 100, 102, 114, 117, 122, 122, 124, 128, 128, 130, 134, 145, 148, 148, 148, 151, 151, 152, 170, 177, 190, 190, 191, 191, 218, 219, 242, 243, 277, 284], "ζ = 1/2*": [31, 31, 48, 49, 57, 57, 61, 61, 65, 69, 72, 75, 76, 77, 78, 81, 84, 89, 91, 92, 93, 97, 104, 105, 111, 114, 120, 121, 128, 128, 130, 134, 137, 137, 141, 146, 146, 147, 148, 149, 156, 156, 174, 175, 191, 192, 194, 194, 227, 227, 230, 231, 265, 267], "ζ = 1": [-71, -53, 18, 31, 35, 36, 37, 42, 52, 58, 59, 61, 61, 70, 71, 73, 73, 82, 82, 85, 87, 90, 94, 96, 98, 100, 110, 112, 115, 118, 120, 126, 126, 133, 133, 134, 148, 148, 148, 149, 151, 154, 171, 176, 190, 191, 191, 195, 223, 223, 244, 252, 277, 284]}, "(0, ζ, 0)": {"ζ = 0": [-72, -54, 0, 0, 0, 34, 39, 45, 50, 54, 61, 64, 65, 67, 68, 74, 78, 79, 83, 84, 87, 90, 93, 96, 100, 102, 114, 117, 122, 122, 124, 128, 128, 130, 134, 145, 148, 148, 148, 151, 151, 152, 170, 177, 190, 190, 191, 191, 218, 219, 242, 243, 277, 284], "ζ = 1/2*": [-71, -53, 14, 19, 28, 32, 42, 45, 50, 55, 59, 61, 61, 68, 69, 75, 77, 80, 83, 85, 88, 89, 91, 96, 100, 101, 114, 114, 118, 120, 121, 126, 131, 131, 134, 137, 148, 148, 148, 149, 152, 154, 170, 177, 190, 191, 191, 193, 221, 222, 242, 248, 277, 284], "ζ = 1": [-71, -53, 18, 31, 35, 36, 37, 42, 52, 58, 59, 61, 61, 70, 71, 73, 73, 82, 82, 85, 87, 90, 94, 96, 98, 100, 110, 112, 115, 118, 120, 126, 126, 133, 133, 134, 148, 148, 148, 149, 151, 154, 171, 176, 190, 191, 191, 195, 223, 223, 244, 252, 277, 284]}, "(0, 0, ζ)": {"ζ = 0": [-72, -54, 0, 0, 0, 34, 39, 45, 50, 54, 61, 64, 65, 67, 68, 74, 78, 79, 83, 84, 87, 90, 93, 96, 100, 102, 114, 117, 122, 122, 124, 128, 128, 130, 134, 145, 148, 148, 148, 151, 151, 152, 170, 177, 190, 190, 191, 191, 218, 219, 242, 243, 277, 284], "ζ = 1/4*": [-70, -58, 11, 21, 22, 30, 43, 47, 48, 49, 60, 60, 62, 66, 69, 75, 78, 80, 82, 84, 87, 89, 93, 97, 100, 100, 116, 118, 121, 121, 126, 128, 128, 131, 133, 141, 148, 148, 149, 150, 151, 153, 172, 177, 190, 190, 191, 191, 219, 219, 242, 243, 278, 283], "ζ = 1/2": [-65, -65, 21, 21, 37, 37, 39, 39, 49, 49, 56, 56, 63, 63, 76, 76, 77, 77, 83, 83, 88, 88, 96, 96, 99, 99, 119, 119, 120, 120, 128, 128, 131, 131, 133, 133, 148, 148, 150, 150, 152, 152, 175, 175, 190, 190, 191, 191, 219, 219, 242, 242, 281, 281]}}, "density_of_states": {"bin_width_cm-1": 20, "percent_of_modes": [1, 5, 10, 14, 13, 9, 12, 13, 4, 7, 0, 5, 2, 3, 0], "percent_imaginary": 1.5}, "mean_frequency_cm-1": null, "zero_point_energy_meV_per_atom": null, "vibrational_entropy_J_per_K_mol_atoms": null, "isochoric_heat_capacity_J_per_K_mol_atoms": null}, "structure": {"cell": {"a": 4.119, "b": 18.338, "c": 13.066}, "sites": [["Ba", "4a", 0, 0.1206, 0], ["Ba", "4a", 0, 0.1367, 0.3749], ["Mn", "4a", 0, 0.2074, 0.6648], ["Ga", "4a", 0, 0.4349, 0.2564], ["Se", "4a", 0, 0.0612, 0.6487], ["Se", "4a", 0, 0.2926, 0.0419], ["Se", "4a", 0, 0.3097, 0.3126], ["Se", "4a", 0, 0.3419, 0.6836], ["Se", "4a", 0, 0.5036, 0.408]], "relaxed_in": "r²SCAN+rVV10", "starting_structure": "a calculated one from the Alexandria database"}, "ground_state": {"method": "r²SCAN+rVV10", "program": "our DFT code", "energy_above_hull_meV_per_atom": 68, "magnetic_order": "ferromagnetic", "kind_of_order_is_decided_in_this_method": false}, "notes_on_the_results": {"notes": ["The imaginary modes weren't calculated again with more k-points, although too few can make one where the bands are steep.", "There are imaginary modes at 4 of the 6 wavevectors that were calculated. The lowest calculated mode is 72i cm⁻¹ at Γ. It has 93% of its kinetic energy on Se, and moves the atoms mostly along a. Se moves furthest. So in r²SCAN the crystal would distort at 0 K, but that functional can invent such a mode in a magnetic metal. In our test it gave a stable ferromagnet (hcp Co) a mode of about 250i cm⁻¹ in two codes, where PBEsol has a real one at 266 cm⁻¹.", "The sums over the modes don't count as values, since they need every mode to be real. With every imaginary mode, which is 1.5% of all, taken as a real one of the same size, the sums over the zone give a mean frequency of 122 cm⁻¹, a zero-point energy of 22.7 meV per atom, and at 298 K an entropy of 42.2 and a heat capacity of 24.1 J/(K·mol of atoms). The lowest gap in the spectrum runs from 159 to 166 cm⁻¹.", "It's calculated as a metal, without LO–TO splitting, so if the real crystal has a gap, the top of each band of modes may be too low.", "The forces are those of its calculated ferromagnetic order at 0 K.", "The remaining notes are on the crystal's structure and ground state.", "The magnetic order is undecided, since the lowest states are too close to rank with confidence."]}, "run_times": {"this_property": ["Our DFT code, r²SCAN+rVV10 single point, 145 runs (spin-polarised): from 37 s (18 atoms, 80 k-points) to 7.5 min (36 atoms, 40 k-points) on 16 vCPUs, summing to 6.8 h.", "phonopy, phonon spectrum and thermal properties from given force constants (18 atoms): 2 s on 4 vCPUs (AMD EPYC).", "phonopy, phonon density of states from given force constants (18 atoms): 3 s on 4 vCPUs (AMD EPYC).", "phonopy, phonon dispersion from given force constants (18 atoms): 2 s on 4 vCPUs (AMD EPYC).", "Together these used 109 vCPU-hours."]}}